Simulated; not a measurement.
{"formula": "Ba2NiPd", "space_group": "R3m", "property": "a calculation that gave no result", "of": {"calculation": "the spins' linear response", "settings": {"transition": "Curie", "functional": "r2SCAN"}}, "method": {"name": "the spins' linear response, for the crystal as relaxed in r²SCAN+rVV10", "program": "dft"}, "caution": "The crystal's structure or ground state is in some doubt; see the notes after the results.", "structure": {"cell": {"a": 4.368, "c": 25.119}, "sites": [["Ba", "3a", 0, 0, 0], ["Ba", "3a", 0, 0, 0.1633], ["Ni", "3a", 0, 0, 0.4148], ["Pd", "3a", 0, 0, 0.7485]], "relaxed_in": "r²SCAN+rVV10", "starting_structure": "a calculated one from the Alexandria database"}, "ground_state": {"method": "r²SCAN+rVV10", "program": "dft", "energy_above_hull_meV_per_atom": 86, "magnetic_order": "ferromagnetic", "kind_of_order_is_decided_in_this_method": false}, "notes_on_the_results": {"notes": ["The calculation in r²SCAN gave no ordering temperature. The response couldn't be completed, as happens where a moment dies on the finer mesh or the state is unstable, so there are no values.", "The remaining notes are on the crystal's structure and ground state.", "The crystal's relaxation began in space group Cm with 4 atoms in the primitive cell, and ended within 0.03 Å of the higher symmetry of space group R3m.", "The magnetic order is undecided, since the lowest states are too close to rank with confidence. DFT often gives a metal weak moments that the real one lacks, so this one's may not be real."]}, "run_times": {"this_calculation": ["r²SCAN single point (4 atoms, 108 k-points, spin-polarised, light settings): 18 s on 4 vCPUs (Intel Xeon).", "r²SCAN single point with exchange couplings, stopped by an error (4 atoms, 605 k-points, spin-polarised): 3.0 min on 16 vCPUs (Intel Xeon).", "Together these used 49 vCPU-minutes."]}}